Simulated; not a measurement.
{"formula": "Mo3Al2C", "space_group": "P4_132", "property": "dilute substitutional solute", "of": {"solute": "P"}, "method": {"name": "r²SCAN supercell, relaxed in a fixed cell and corrected for its strain", "program": "dft", "known_error": "In pure non-magnetic metals, plain r²SCAN missed 22 measured heats of solution by 0.13 eV on average and up to 0.5, 32 changes of volume by 0.6 Å³ and up to 3.8, with transition metals' the worst, and 18 bindings with a vacancy by 0.07 eV and up to 0.2, and all three heats at saturation were 0.3 to 0.7 eV too high; no compound was checked."}, "notes": ["One atom of P took the place of one of C or Al or Mo in a supercell of 48 atoms that repeats every 9.7 Å, and the atoms were relaxed in the fixed cell. Each of three unlike sites was calculated."], "caution": "Some of these results are doubtful; see the notes after them.", "values": {"replaces": "C", "heat_of_solution_from_its_element_eV": -0.33, "chemical_potential_of_the_replaced_atom_for_that_heat_from_its_element_eV": -0.12, "heat_of_solution_at_saturation_eV": 0.9, "change_of_volume_Å3_per_solute_atom": 13.3}, "structure": {"cell": {"a": 6.853}, "sites": [["Mo", "12d", 0.125, 0.2015, 0.4515], ["Al", "8c", 0.0668, 0.0668, 0.0668], ["C", "4a", 0.375, 0.375, 0.375]], "relaxed_in": "r²SCAN", "starting_structure": "a calculated one from the Materials Project"}, "ground_state": {"method": "r²SCAN", "program": "dft", "energy_above_hull_meV_per_atom": 61, "magnetic_order": "none"}, "notes_on_the_results": {"notes": ["Its heat of solution on C is −0.33 eV, counted from black P (space group Cmce; measured enthalpies usually start from red P or else from white P, which lies higher), so dissolving it gives off heat. By these energies the host lies above a mixture of other phases, and so can't grow in equilibrium. The conditions that those would set stand in for its growth, with a chemical potential, counted from the element at 0 K, of −0.12 eV for C. The heat would be 0.35 eV on Al and 2.08 eV on Mo. At saturation the heat on C is 0.90 eV, with chemical potentials, counted from the elements at 0 K, of −1.22 eV for P and −0.12 eV for C, in equilibrium with solid MoC from the Materials Project and solid MoP from the Materials Project. The higher the heat at saturation, the less dissolves. The host lies 61 meV per atom above its competing phases of other formulas, and is taken as level with them for the chemical potentials, which is a convention: setting them by the host and some of those phases could move a heat by many times that much.", "With the P on C, relaxing moves the nearest atoms: 6 Mo by 0.19 Å outwards. The P stays on the site, and as nearest neighbours has 6 Mo at 2.34 Å. By the cell's stress and the host's bulk modulus, each atom of P would swell the crystal by 13.3 Å³, or 99% of a mean atom's volume. For the fixed cell's strain, 0.13 eV has been taken off its energy there. For a large misfit, larger cells changed the heats by up to 0.2 eV in our three tests, and may change them by more. This state has no moments, and no run started with one on the solute.", "On Al the P would change the volume by −0.5 Å³, and has 3 Al at 2.47 Å and 9 Mo at 2.62 to 3.15 Å. On Mo it would change the volume by +3.4 Å³, ends 0.59 Å off the site, and has 4 Al at 2.42 to 2.86 Å, 4 Mo at 2.51 to 2.59 Å and 2 C at 2.62 Å.", "No site between the atoms was calculated. Each cell was relaxed again after the P had been pushed 0.3 Å off its place, so that no symmetry could hold it. That gained no more than 0.02 eV. A lower form may still have been missed. Zero-point motion and the entropy of vibrations are left out."]}, "run_times": {"this_property": ["Choice of a supercell: 2 s on 16 vCPUs (AMD EPYC).", "r²SCAN single point (24 atoms, 432 k-points): 35 s on 4 vCPUs (Intel Xeon 6975P-C).", "r²SCAN single point, 10 runs: from 13 s (24 atoms, 432 k-points) to 98 s (48 atoms, 6×6×6 k-mesh) on 16 vCPUs, summing to 8.1 min.", "r²SCAN relaxation in a fixed cell, 9 runs (48 atoms, 3×3×3 k-mesh): from 19 s (5 steps) to 49 s (7 steps) on 16 vCPUs (AMD EPYC), summing to 4.9 min.", "Together these used 3.5 vCPU-hours.", "Its runs, timed or not, include those on the perfect crystal, but not any shared ones behind its elements' energies and its competing phases."]}}